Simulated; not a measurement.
{"film": "Mo", "face": "Mo(110)", "precursor": "Mo(PF3)6", "co_reactants": ["O3", "H2"], "about": "A calculated cycle of thermal atomic layer deposition (ALD), in growth on one face of the film itself, so it says nothing of nucleation on another material. Its values are calculated, and use a measurement only where they say so. The precursor and the process may never have been tried, and volatility wasn't calculated. * marks an adsorbed species, (g) a gas and (s) a solid. Formulas show which atoms are joined, and no multiple bonds.", "caveat": "In rev-vdW-DF2's tests of this slab with Cl, CO and an adatom, a finer k-mesh than the energies' moved an energy of adsorption by up to 0.03 eV (1.5%), a wider cell (where the site was the same) by 0.02 eV (0.8%), and more held layers by 0.02 eV (0.9%), where the percentages are of those energies' mean size.", "series": ["Thermal ALD on Mo(110) with O3 and then H2, in which the metal's precursor changes", "Thermal ALD on Mo(110) from Mo(PF3)6, in which the co-reactant changes", "Thermal ALD from Mo(PF3)6 and O3 and then H2, in which the film or its face changes"], "conditions": "Mo(PF3)6 at 10 Pa for 2 s, then O3 at 100 Pa for 10 s, then H2 at 100 Pa for 10 s, each followed by 5 s in vacuum.", "method": {"slab": "The slab was cut from the crystal at rev-vdW-DF2's lattice (a = 3.149 Å), and is 6.7 Å thick, with its lowest 50% of atoms held.", "dft": "Plane-wave PAW DFT in our DFT code. Each adsorbed fragment and each step was calculated alone on a slab about 11 to 14 Å wide. Learned potentials proposed poses and paths, and rev-vdW-DF2 gave the structures and the adsorbates' harmonic vibrations. r²SCAN+rVV10, optB88-vdW and RPBE are single points on those. optB88-vdW is close kin to rev-vdW-DF2, so their agreement shows little. RPBE has no dispersion, and can leave a molecule unbound on those structures, which acts as a false barrier to its landing, so its kinetics means little for bulky precursors.", "network": "The steps were listed by rule: the loss of each ligand, the scissions of small fragments, chosen transfers of H and of ligands, and the ways to volatile products. A step outside that list may be faster. A metal complex or silane that any of our cycles doses is taken only in the pose in which it lands, even where a step makes it on the face. Some have a form that is lower by 0.2 to about 2 eV, so such a step can be far too slow.", "rates": "Harmonic transition-state theory, on the adsorbates' own modes less a saddle's lowest, with those under 50 cm⁻¹ raised to that, and ideal gases with their full entropy. There's no tunnelling, and equivalent paths count once. Diffusion and a molecule's landing in its adsorbed state are assumed to have no barrier. An atom joins or leaves a solid, with no barrier, as a bare adatom. On a flat face a lone one usually lies well above the solid, so the last ligand may leave more easily at a real step or island. A metal atom can also do so with one of the face's O, as at a kink, and in a further run with one halogen. Either can give etching, which may or may not be real. Where DFT's layers of a compound film's own elements, or of Al or Zn, gather into islands, atoms also pass straight between those and the solids, which can speed etching as well as growth, though a step's values are a lone adatom's. Other atoms first have to leave theirs.", "simulation": "Our own mean-field rate equations, with 15 sites a nm² and nothing fitted to measurements, ran from the clean face for up to 100 cycles. Residues can go on building up for thousands, so even a growth that isn't marked as still changing may later fall, or stop. By-products never return, one with a metal, Si or B but no C or H leaves no faster than its vapour pressure in that functional allows (where it isn't also a reactant, and the calculated solids and 100 Pa of O2 can make it up; RPBE's is often many powers of ten above the others', and can give false etching), and the face keeps its structure. In a cycle, residues stay on top and block the face, and a solid that their chemical potentials favour is only noted. The precursor was also run by itself, on the steps that all its cycles on this face share, and once more with its metal's carbides, nitrides, oxides and phosphides free to grow and one atomic layer of the film within reach. Any carbon of its own can also become graphite, with no barrier, in a third such run, and in no other. In those three its own O, and its N except on a nitride, are crowded as its other fragments are. No other solid has a surface of its own, so the model can miss the growth of an oxide that ends a real window. The cycles ended sooner only where they repeated exactly, or were very slow to integrate. Any others are marked as still changing if their deposit varied by over 5% plus 0.005 atoms a nm² in the last 30, unless they swing. A swing's mean can depend on the time steps. Bare foreign adatoms that are under 1e-20 a site name no solid, unless the face also holds islands of them, or bare carbon chains.", "crowding": "A fragment's binding weakens as in DFT's layers of it, or of one with the same two or more atoms other than H, and steeply beyond the densest, which a small cell can make too sharp for a large ligand. Any other, and NH3, is raised by the layer's spreading pressure times its van der Waals footprint, and if it's volatile by at most its binding. Any attraction in DFT's layers is left out, unless single atoms gather into islands. A gas with a calculated vapour pressure counts as volatile above 1e-4 Pa, a sharp switch that can itself start or stop the growth. Only this cycle's own layers lend their curves, so another cycle on this face may crowd the same fragment differently. A molecule that may lie on top of the layer takes almost no room, so one that evaporates slowly can pile up past a layer. A metal complex's saddle is raised as its reactants are, and any other by the mean of its two sides. There are no hydrogen bonds between unlike species, so NH3 and H2O are hindered too much. In 5678 of our rev-vdW-DF2 calculations of a fragment or a saddle in a layer of another, made after this rule was chosen, the mean rise was 0.52 eV, and 0.80 eV by this rule, whose mean error was 0.50 eV (77% of the rises' mean size). 40% of those layers were of O, CO, Cl or F, and 75% on pure metals. A full layer can jam, since a step's products need their whole size in it, which can give a false lack of growth. Growth can be very sensitive to those sizes: making one residue 7% smaller cut one cycle's a hundredfold, and giving fragments that differ only in H their own sizes, in place of one, moved some onsets by over 200 K, in several functionals alike. The model also assumes that H crowds only H, that bare metal atoms crowd only each other, that a co-reactant's own O, N, halogen, Si, B, Al or Zn species crowd only each other (but for O beside a halide or oxide precursor), and that all the rest crowd each other. In DFT's layers those groups do crowd each other. The assumption stands in for a real layer's defects and for reactions on top of it, so the groups' amounts can add up to more than a real face holds. One further run has a single group."}, "checks_against_measurements": ["This model missed our pass mark against published processes (70% of each outcome right, and temperatures within 50 K, better than guessing their median and 75% in order). So did an earlier version, whose cases guided its changes. It ran at its own doses, on flat faces, and is fitted to no case, but wasn't built blind to any. Growth counted, self-limited or not, at any temperature that the paper tried, unless one foreign solid stayed favoured. The figures are rev-vdW-DF2's. Its new cases are too few for a pass. Of 6 processes that grew the metal, it grew it in 3, but all of those are just old cases with one more dose. In 6 that grew an oxide or a nitride, it grew no metal, but nothing else either. For 7 precursors, its temperatures of decomposition were a mean 219 K from the published ones (42% of the absolute temperature; +162 K with its sign), or 120 K (23%; +40 K) if their carbon can become graphite, against 85 K for guessing their median. Many of the published ones are only upper bounds, and one is disputed. On the old cases, which are no test of the changes, it grew the metal in 19 of the 24 that did (RPBE in 4, and rev-vdW-DF2 in 2 if every adsorbate crowds every other), and wrongly in 3 of the 11 that didn't. It was off by 78 K (16%; +58 K) in 18 lowest reported temperatures of growth, against 47 K for guessing, and by 267 K (50%; +255 K) in 8 of decomposition, or 126 K (24%; +37 K) with graphite, against 86 K. Temperatures outside 50 to 650 °C count as those ends, and without graphite 9 of the 15 precursors didn't decompose below 650 °C. Most of the processes that grew the metal burn the ligands of Ru, Rh or Ir, and none confirms the model's growth from a chloride, or of a silicide or an aluminide.", "Against the tabulated enthalpies of 26 whole reactions of 12 precursors (halides, carbonyls and RuO₄), for each molecule of precursor, the mean absolute error was 1.57 eV (47% of the mean size) in rev-vdW-DF2, 1.59 (47%) in r²SCAN+rVV10, 1.94 (57%) in optB88-vdW and 1.76 (52%) in RPBE. Every one was too far uphill in every method, so the methods' spread doesn't show this error. VASP repeated three of them in all but RPBE, and was a further 0.05 to 0.36 eV uphill (2% to 13% of the error). In rev-vdW-DF2, 93 differences between them of over 0.3 eV (5.1 on average) were 15% off, and 95% had the right sign. So rev-vdW-DF2 missed our pass mark (0.5 eV and 15%). For 3 that burn two precursors' ligands, the mean absolute error was 5.53 eV (8.9% of the mean size) in rev-vdW-DF2, 4.46 (7.1%) in r²SCAN+rVV10, 5.67 (9.1%) in optB88-vdW and 4.88 (7.8%) in RPBE. So rev-vdW-DF2 missed our pass mark (the same).", "Against 15 barriers of small molecules on Ru, Rh, Ir and NiAl, derived from measurements (three are those of functionals that match molecular beams, one of them RPBE), the mean absolute error was 0.41 eV (46% of the mean size) in rev-vdW-DF2, 0.50 (55%) in r²SCAN+rVV10, 0.35 (39%) in optB88-vdW and 0.16 (18%) in RPBE. On average rev-vdW-DF2 put the 7 from the gas 0.56 eV (77%) too low, the 5 splittings on the surface 0.29 eV (31%) too low and the 3 recombinations 0.28 eV (22%) too high. In rev-vdW-DF2, 29 differences between them of over 0.2 eV (0.87 on average) were 58% off, and 86% had the right sign. So rev-vdW-DF2 missed our pass mark (0.2 eV and 25%, with differences under 50% off and 85% right in sign). RPBE met it. Trends between faces are barely tested. No measured case had a halogen, a precursor or a large ligand, or was on Mo or a silicide.", "Against 9 binding energies of H, O and small molecules on Ru, Rh and Ir, derived from measurements, the mean absolute error was 0.33 eV (29% of the mean size) in rev-vdW-DF2, 0.49 (43%) in r²SCAN+rVV10, 0.33 (29%) in optB88-vdW and 0.29 (25%) in RPBE. In rev-vdW-DF2, all of them were too strong. RPBE's error is mostly that of NH₃ and two alkanes, which it binds too weakly or not at all. In rev-vdW-DF2, 7 differences between them of over 0.2 eV (0.61 on average) were 25% off, and 100% had the right sign. So rev-vdW-DF2 missed our pass mark (0.2 eV and 25%, with differences under 50% off and 85% right in sign). Trends between faces are barely tested. No measured case had a halogen, a precursor or a large ligand, or was on Mo or a compound."], "this_network": {"fragments": 44, "steps": {"with a saddle": 42, "with no saddle on their lowest proposed path": 4, "with an estimated top": 5, "dropped, since a fragment of theirs falls apart by itself": 2}, "layers": 6}, "how_steps_are_given": "Each functional's list is the reaction energy and the barrier (electronic, in eV), and log10 of the rate constant per second at 200, 300 and 400 °C. All are for the bare face, and count from reactants that lie apart, so crowding changes them. A rate is the constant times each reactant's coverage, and a landing's is for one site at its dose's pressure. The bonds and the prefactor are rev-vdW-DF2's, and the prefactor goes with the electronic barrier at 300 °C. The lists of fastest steps rank only scissions, chosen transfers and desorption, and not additions or most other reverse steps, which may be faster.", "cycle": {"simulation": "rev-vdW-DF2's at 400 °C", "outcome": "no growth of Mo, with solid MoO2 favoured", "route": "A closed route for one unit of film, which doesn't run at any useful rate. It's pieced together from the commonest steps in any of that simulation's cycles, with a preference for taking up a co-reactant and for ordinary by-products. On balance this route takes up no H2.", "net": {"reaction": "Mo(PF3)6(g) + 2 O3(g) → Mo(s) + 6 POF3(g)", "electronic energy, and free energy at 200, 300 and 400 °C with each gas at 1 bar, in eV": {"rev-vdW-DF2": [-16.19, -18.26, -18.68, -19.08], "r²SCAN+rVV10": [-18.01, -20.08, -20.5, -20.9], "optB88-vdW": [-16.15, -18.22, -18.64, -19.04], "RPBE": [-16.55, -18.62, -19.04, -19.44]}, "agreement": "The functionals agree on the sign at 300 °C, where they differ by up to 1.86 eV, or 10% of its mean size.", "by_other_methods": {"about": "Enthalpy at 298 K, partly from measurement. The gases and the solid's free atoms are in each method, in Gaussians, with rev-vdW-DF2's vibrations. The atoms condense by their elements' measured enthalpies of sublimation (CRC Handbook, 2000), and a compound forms from its elements in rev-vdW-DF2. It has no spin–orbit coupling, whose lowering of a heavy atom would put deposition further downhill. No rate or simulation uses it. Against the tabulated enthalpies of 12 reductions of gaseous halides and oxides by H₂, the mean absolute error was 0.46 eV (20% of the mean size) in ωB97M-V, 0.55 (23%) in ωB97M(2) and 0.35 (15%) in CCSD(T). So ωB97M-V missed our pass mark (0.5 eV and 15%). On the 26 reactions by which the slabs' methods were checked, the mean absolute error was 0.72 eV (21% of the mean size) in ωB97M-V, 0.85 (25%) in ωB97M(2) and 0.32 (9.4%) in CCSD(T). On the 3 that burn ligands, the mean absolute error was 1.68 eV (2.7% of the mean size) in ωB97M-V, 1.68 (2.7%) in ωB97M(2) and 0.32 (2.1%) in CCSD(T) (on the 1 that gave a value). No scored case had Rh or Ir.", "enthalpy_at_25_°C_eV": {"ωB97M-V": -18.87, "ωB97M(2)": -18.44}}}, "doses": [{"dose": "Mo(PF3)6", "sum": "Mo(PF3)6(g) + 6 O* → Mo(s) + 6 POF3(g)", "steps": [{"step": "Mo(PF3)6(g) → Mo(PF3)6*", "rev-vdW-DF2": [-0.44, 0.0, 2.8, 2.2, 1.9], "r²SCAN+rVV10": [-0.66, 0.0, 3.5, 3.5, 3.4], "optB88-vdW": [-0.65, 0.0, 3.5, 3.5, 3.4], "RPBE": [0.37, 0.37, -5.9, -5.0, -4.3]}, {"step": "Mo(PF3)6* → Mo(PF2)2(PF3)3* + PF3* + 2 F*", "note": "Its top isn't a converged saddle, but is held where a learned potential's was. In DFT further bonds parted beyond its top. No minimum was found for Mo(PF3)5*, whose pieces stand for it.", "rev-vdW-DF2": [-5.94, 1.02, 1.8, 3.6, 4.9], "r²SCAN+rVV10": [-6.55, 0.93, 2.8, 4.5, 5.6], "optB88-vdW": [-5.74, 0.95, 2.6, 4.3, 5.5], "RPBE": [-3.62, 2.18, -10.5, -6.5, -3.7], "log10_prefactor": 12.6}, {"step": "Mo(PF2)2(PF3)3* → Mo(PF2)(PF3)3* + PF2*", "rev-vdW-DF2": [-0.1, 0.36, 9.4, 10.0, 10.5], "r²SCAN+rVV10": [-0.05, 0.4, 9.0, 9.7, 10.2], "optB88-vdW": [-0.09, 0.37, 9.3, 9.9, 10.4], "RPBE": [-0.48, 0.39, 9.0, 9.8, 10.3], "bonds_at_the_saddle": "Mo–P 2.88 Å", "log10_prefactor": 13.2}, {"step": "Mo(PF2)(PF3)3* → Mo(PF2)(PF3)2* + PF3*", "note": "Its lowest proposed path had no saddle. Any further barrier is the height of a pose on that path over the lowest one.", "rev-vdW-DF2": [-0.24, 11.3, 11.7, 12.0], "r²SCAN+rVV10": [-0.22, 0.28, 10.7, 11.3, 11.6], "optB88-vdW": [-0.21, 0.24, 11.2, 11.7, 12.0], "RPBE": [-0.33, 0.22, 11.5, 11.9, 12.1], "log10_prefactor": 13.8}, {"step": "Mo(PF2)(PF3)2* → Mo(PF2)(PF3)* + PF3*", "note": "In DFT further bonds parted beyond its top.", "rev-vdW-DF2": [-0.74, 8.5, 9.2, 9.7], "r²SCAN+rVV10": [-0.88, 0.39, 8.4, 9.1, 9.6], "optB88-vdW": [-0.68, 8.5, 9.2, 9.7], "RPBE": [-0.68, 0.54, 6.8, 7.8, 8.5], "bonds_at_the_saddle": "Mo–F 2.53 Å", "log10_prefactor": 12.5}, {"step": "Mo(PF2)(PF3)* → Mo(PF3)* + PF2*", "rev-vdW-DF2": [0.04, 10.4, 10.8, 11.2], "r²SCAN+rVV10": [0.06, 0.34, 9.5, 10.2, 10.6], "optB88-vdW": [0.03, 0.25, 10.5, 10.9, 11.2], "RPBE": [-0.08, 10.6, 11.1, 11.4], "bonds_at_the_saddle": "Mo–P 2.75 Å", "log10_prefactor": 13.1}, {"step": "Mo(PF3)* → Mo* + PF3*", "note": "Its lowest proposed path had no saddle. Any further barrier is the height of a pose on that path over the lowest one.", "rev-vdW-DF2": [9.9, 10.3, 10.6], "r²SCAN+rVV10": [0.32, 0.33, 9.0, 9.6, 10.0], "optB88-vdW": [0.24, 0.24, 10.2, 10.6, 10.9], "RPBE": [0.25, 0.25, 10.6, 11.1, 11.3], "log10_prefactor": 12.6}, {"step": "PF2* + F* → PF3*", "times": "2", "rev-vdW-DF2": [1.04, 1.3, -1.2, 1.2, 2.9], "r²SCAN+rVV10": [1.12, 1.43, -2.6, 0.1, 1.9], "optB88-vdW": [1.04, 1.31, -1.3, 1.1, 2.9], "RPBE": [0.94, 1.26, -0.8, 1.6, 3.2], "bonds_at_the_saddle": "F–P 2.09 Å", "log10_prefactor": 12.7}, {"step": "PF3* + O* → POF3*", "times": "6", "rev-vdW-DF2": [1.27, 1.32, -1.8, 0.7, 2.4], "r²SCAN+rVV10": [1.25, 1.32, -1.8, 0.7, 2.4], "optB88-vdW": [1.28, 1.33, -1.9, 0.6, 2.3], "RPBE": [1.4, 1.41, -2.8, -0.2, 1.7], "bonds_at_the_saddle": "O–P 1.81 Å", "log10_prefactor": 12.2}, {"step": "POF3* → POF3(g)", "times": "6", "rev-vdW-DF2": [1.75, 1.75, -1.9, 1.3, 3.4], "r²SCAN+rVV10": [1.9, 1.9, -3.4, 0.0, 2.4], "optB88-vdW": [1.79, 1.79, -2.2, 1.0, 3.2], "RPBE": [0.71, 0.71, 9.2, 10.4, 11.2], "log10_prefactor": 16.7}, {"step": "Mo* → Mo(s)", "reaction_energy_eV": {"rev-vdW-DF2": -1.12, "r²SCAN+rVV10": -1.18, "optB88-vdW": -1.03, "RPBE": -0.99}}]}, {"dose": "O3", "sum": "2 O3(g) → 6 O*", "steps": [{"step": "O3(g) → 3 O*", "times": "2", "note": "No minimum was found for O3*, whose pieces stand for it.", "rev-vdW-DF2": [-14.06, 0.0, 5.1, 5.0, 5.0], "r²SCAN+rVV10": [-15.0, 0.0, 5.1, 5.0, 5.0], "optB88-vdW": [-14.25, 0.0, 5.1, 5.0, 5.0], "RPBE": [-12.78, 0.0, 5.1, 5.0, 5.0]}]}]}, "competing_reactions": {"fastest_steps_of_each_reactant_and_ligand": {"Mo(PF3)6*": [{"step": "Mo(PF3)6* → Mo(PF3)6(g)", "rev-vdW-DF2": [0.44, 0.44, 13.0, 13.1, 13.1], "r²SCAN+rVV10": [0.66, 0.66, 11.4, 12.4, 13.1], "optB88-vdW": [0.65, 0.65, 11.5, 12.5, 13.1], "RPBE": [-0.37, 0.0, 13.0, 13.1, 13.1], "log10_prefactor": 17.0}, {"step": "Mo(PF3)6* → Mo(PF2)2(PF3)3* + PF3* + 2 F*", "values": "as above"}], "H2*": [{"step": "H2* → 2 H*", "rev-vdW-DF2": [-1.01, 0.07, 12.9, 12.9, 13.0], "r²SCAN+rVV10": [-1.13, 0.05, 13.0, 13.1, 13.1], "optB88-vdW": [-0.99, 0.09, 12.7, 12.8, 12.8], "RPBE": [-0.95, 0.07, 12.9, 12.9, 12.9], "bonds_at_the_saddle": "H–H 1.02 Å", "log10_prefactor": 13.5}, {"step": "H2* → H2(g)", "rev-vdW-DF2": [0.4, 0.4, 10.5, 11.1, 11.6], "r²SCAN+rVV10": [0.49, 0.49, 9.5, 10.3, 10.9], "optB88-vdW": [0.35, 0.35, 11.0, 11.6, 11.9], "RPBE": [0.21, 0.21, 12.6, 12.8, 13.0], "log10_prefactor": 14.7}], "PF3*": [{"step": "PF3* → PF2* + F*", "rev-vdW-DF2": [-1.04, 0.27, 10.2, 10.7, 11.0], "r²SCAN+rVV10": [-1.12, 0.31, 9.7, 10.3, 10.7], "optB88-vdW": [-1.04, 0.27, 10.1, 10.6, 11.0], "RPBE": [-0.94, 0.32, 9.6, 10.2, 10.6], "bonds_at_the_saddle": "F–P 2.09 Å", "log10_prefactor": 13.0}, {"step": "PF3* → PF3(g)", "rev-vdW-DF2": [1.54, 1.54, 0.8, 3.5, 5.3], "r²SCAN+rVV10": [1.88, 1.88, -2.8, 0.5, 2.8], "optB88-vdW": [1.53, 1.53, 0.9, 3.6, 5.4], "RPBE": [0.92, 0.92, 7.5, 9.0, 10.0], "log10_prefactor": 17.1}]}, "the_precursor_alone": {"about": "One dose and purge of the precursor on the clean face at 400 °C, in rev-vdW-DF2's simulation.", "gases_given_off_less_taken_up_per_nm2": {}, "left_on_each_nm2": {}}, "by_thermodynamics": {"about": "Each reactant's most favourable overall reaction by itself or with the film, whatever its rate, among the calculated solids and this network's gases, by rev-vdW-DF2's free energy at 300 °C.", "Mo(PF3)6": {"reaction": "103/5 Mo(s) + Mo(PF3)6(g) → 6 Mo3P(s) + 18/5 MoF5(s)", "electronic energy, and free energy at 200, 300 and 400 °C with each gas at 1 bar, in eV": {"rev-vdW-DF2": [-4.16, -3.54, -3.38, -3.25], "r²SCAN+rVV10": [-4.66, -4.03, -3.88, -3.74], "optB88-vdW": [-4.53, -3.91, -3.76, -3.62], "RPBE": [-2.52, -1.89, -1.74, -1.6]}, "agreement": "The functionals agree on the sign at 300 °C, where they differ by up to 2.14 eV, or 67% of its mean size."}, "O3": {"reaction": "3/2 Mo(s) + O3(g) → 3/2 MoO2(s)", "electronic energy, and free energy at 200, 300 and 400 °C with each gas at 1 bar, in eV": {"rev-vdW-DF2": [-10.72, -9.65, -9.43, -9.23], "r²SCAN+rVV10": [-11.53, -10.45, -10.24, -10.03], "optB88-vdW": [-11.21, -10.13, -9.92, -9.71], "RPBE": [-9.26, -8.18, -7.97, -7.76]}, "agreement": "The functionals agree on the sign at 300 °C, where they differ by up to 2.27 eV, or 24% of its mean size."}, "H2": "none"}, "decomposition_in_the_gas": {"method": "Single points in Gaussian bases in our DFT code, on PBE0-D3(BJ) structures, for the single steps that a search with the learned potential OrbMol-v2 found likeliest. Saddles have transition-state theory's rates, and bonds that break without one a ceiling, from rejoining at every collision. The rates are for 10 Pa of the vapour in 100 Pa of N2, and are forward ones alone, so less is lost where the products rejoin. Surfaces, chains and routes of several steps aren't counted, and can be far faster. Against 5 measured rates of silanes' and aluminium alkyls' eliminations at high pressure, the rates were off by a mean factor of 18.1 in ωB97M-V, 19.8 in PBE0-D3(BJ) and 86.0 in r²SCAN-D4. As free-energy barriers, in ωB97M-V, 8 differences between them of over 0.2 eV (0.68 on average) were 29% off, and 100% had the right sign. So ωB97M-V missed our pass mark (tenfold, with differences under 50% off and 85% right in sign). No transition metal's rate was checked, nor the slowing at low pressure. These rates aren't in the simulation.", "Mo(PF3)6": {"fastest_at_400_°C": "Mo(PF3)6 → Mo(PF3)5 + PF3", "log10 of a ceiling on the calculated channels' forward rate per second at 200, 300 and 400 °C": {"ωB97M-V": [0.9, 4.5, 6.5], "PBE0-D3(BJ)": [0.1, 3.7, 6.2], "r²SCAN-D4": [0.7, 4.3, 6.5], "ωB97M(2)": [-0.1, 3.6, 6.1]}}, "O3": {"fastest_at_400_°C": "O3 → O2 + O", "log10 of a ceiling on the calculated channels' forward rate per second at 200, 300 and 400 °C": {"ωB97M-V": [0.5, 1.8, 2.7], "PBE0-D3(BJ)": [0.5, 1.8, 2.7], "r²SCAN-D4": [-1.4, 0.2, 1.4], "ωB97M(2)": [0.3, 1.6, 2.5], "CCSD(T)": [-1.6, 0.1, 1.3]}}, "H2": {"fastest_at_400_°C": "H2 → 2 H", "log10 of a ceiling on the calculated channels' forward rate per second at 200, 300 and 400 °C": {"ωB97M-V": [-39.8, -31.6, -25.8], "PBE0-D3(BJ)": [-38.0, -30.1, -24.5], "r²SCAN-D4": [-39.4, -31.3, -25.6], "ωB97M(2)": [-39.8, -31.6, -25.8], "CCSD(T)": [-40.2, -31.9, -26.1]}}}}, "simulated_growth": {"about": "Simulated every 25 °C. Growth is the metal's atoms a nm² in the last cycle, and counts from 0.15. It's unlimited, as in chemical vapour deposition, if it's over 30 or if a dose of the precursor by itself still deposits over a quarter as much after 200 to 1,900 s of it, on the shared steps, which lack any traps or routes that this cycle's add. That deposit may then still be changing, by tenfold or more. What one reactant deposits otherwise is named at about that share, and etching is a net loss of the metal. Such rates assume an endless supply of gas. Self-limited growth needn't be saturated, since the cycle may clear the residues that stop a reactant by itself. A window is where growth is self-limited, the metal's share of the deposit is within 9 at.% of the film's, the precursor doesn't go on depositing with its residues, and no foreign solid is named. One is named only if it's favoured at the end of every dose (in unlimited growth, of the precursor's), among the elements and the incomplete set of compounds, nearly all binary, that were calculated. The face also has to hold over one atom a nm² of each of its foreign elements, even if only in whole ligands, so a solid may be favoured within a window too. Of several, the one that gains most for each of its atoms is named, though another may be more stable. All four functionals put every checked deposition from a halide, a carbonyl or RuO4 too far uphill, by about half of its enthalpy's mean size, so a lack of growth, or etching, may be false even where they agree.", "doubt": "Near or below the simulated amounts of O*, DFT's layers rebuild the face or react, so their saturation is unsure, and a real face may go on reacting.", "rev-vdW-DF2": {"outcomes": {"50 to 425 °C": "no growth of Mo, with solid MoO2 favoured", "450 to 650 °C": "no growth of Mo"}, "°C": [100, 150, 200, 250, 300, 350, 400], "Mo in a cycle": [0, 0, 0, 0, 0, 0, 0], "Mo from the precursor alone": [0, 0, 0, 0, 0, 0, 0], "at_400_°C_where_the_cycles_give_no_growth": {"left_on_each_nm2": {"O*": 14}, "most_limiting_step": "Mo(PF3)6* → Mo(PF2)2(PF3)3* + PF3* + 2 F*, in the dose and purge of Mo(PF3)6. Its barrier on the bare face is 1.02 eV. Made ten times faster both ways, it raises the growth a few cycles later from 1.2e-05 to 0.00012, the most of 29 tried that pile up no residue. Over the last 20 of 200 more cycles the mean growth is 0.00011 with that haste, and 1.2e-05 without."}}, "r²SCAN+rVV10": {"outcomes": {"50 to 475 °C": "no growth of Mo, with solid MoO2 favoured", "500 to 650 °C": "no growth of Mo"}, "°C": [100, 150, 200, 250, 300, 350, 400], "Mo in a cycle": [0, 0, 0, 0, 0, 0, 0], "Mo from the precursor alone": [0, 0, 0, 0, 0, 0, 0], "at_400_°C_where_the_cycles_give_no_growth": {"left_on_each_nm2": {"O*": 14, "P*": 0.96, "PO*": 0.15, "F*": 0.051}, "most_limiting_step": "The face is still slowly filling with P, of which the doses remove less than they bring."}}, "optB88-vdW": {"outcomes": {"50 to 575 °C": "no growth of Mo, with solid MoO2 favoured", "600 to 650 °C": "no growth of Mo"}, "°C": [100, 150, 200, 250, 300, 350, 400], "Mo in a cycle": [0, 0, 0, 0, 0, 0, 0], "Mo from the precursor alone": [0, 0, 0, 0, 0, 0, 0], "at_400_°C_where_the_cycles_give_no_growth": {"left_on_each_nm2": {"O*": 14, "PO*": 0.49, "P*": 0.19}, "most_limiting_step": "The face is still slowly filling with P, of which the doses remove less than they bring."}}, "RPBE": {"outcomes": {"50 to 375 °C": "no growth of Mo, with solid Mo4O11 favoured", "400 to 650 °C": "no growth of Mo"}, "°C": [100, 150, 200, 250, 300, 350, 400], "Mo in a cycle": [0, 0, 0, 0, 0, 0, 0], "Mo from the precursor alone": [0, 0, 0, 0, 0, 0, 0], "at_400_°C_where_the_cycles_give_no_growth": {"left_on_each_nm2": {"O*": 14}}}, "rev-vdW-DF2, if every adsorbate crowds every other": {"50 to 650 °C": "no growth of Mo, with solid MoO2 favoured"}, "rev-vdW-DF2, if a metal atom can join or leave the film with one halogen, as at a kink": {"50 to 425 °C": "no growth of Mo, with solid MoO2 favoured", "450 to 650 °C": "no growth of Mo"}}, "one_simulated_cycle": {"about": "Cycle 100 of rev-vdW-DF2's simulation at 400 °C, on each nm². Only the largest amounts are given.", "doses": [{"dose": "Mo(PF3)6", "gases_given_off_less_taken_up": {}, "left_after_its_purge": {"O*": 14}}, {"dose": "O3", "gases_given_off_less_taken_up": {"O2(g)": 22000000, "O3(g)": -15000000}, "left_after_its_purge": {"O*": 15}}, {"dose": "H2", "gases_given_off_less_taken_up": {"H2(g)": -1.1, "H2O(g)": 1.1}, "left_after_its_purge": {"O*": 14}}]}, "simulated_window_up_to_400_°C": {"rev-vdW-DF2": "none", "r²SCAN+rVV10": "none", "optB88-vdW": "none", "RPBE": "none", "agreement": "No functional has one.", "rev-vdW-DF2, if every adsorbate crowds every other": "none", "rev-vdW-DF2, if a metal atom can join or leave the film with one halogen, as at a kink": "none"}}